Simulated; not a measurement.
{"formula": "BaZnGa2Sn", "space_group": "Imm2", "property": "plasma frequency and Fermi velocity", "method": {"name": "r²SCAN", "program": "The DFT code and BoltzTraP2 26.3.1", "known_error": "In our tests on 28 metals, its plasma frequencies missed the measured ones by 13% in the median and were mostly too high, most of all in the magnets Fe and FeSn, at 1.7 and 2.6 times the measured."}, "notes": ["BoltzTraP2 interpolated the bands from 5267 irreducible k-points. The sums over the Fermi surface are at 300 K, without spin–orbit coupling. The plasma frequency is Drude's, unscreened. All electrons are taken to have one mean free path λ, which isn't calculated. Correlations that make electrons heavier are left out."], "values": {"plasma_frequency_eV": 3.84, "rms_fermi_velocity_1e5_m_per_s": 7.32, "resistivity_times_mean_free_path_1e-16_ohm_m2": 26.5, "lowest_plasma_frequency_eV": 2.53, "highest_plasma_frequency_eV": 4.4, "resistivity_times_mean_free_path_along_best_axis_1e-16_ohm_m2": 21.2, "resistivity_times_mean_free_path_along_worst_axis_1e-16_ohm_m2": 47.0}, "structure": {"cell": {"a": 4.655, "b": 4.647, "c": 11.119}, "sites": [["Ba", "2a", 0, 0, 0], ["Zn", "2a", 0, 0, 0.3821], ["Ga", "2a", 0, 0, 0.6111], ["Ga", "2b", 0, 0.5, 0.2515], ["Sn", "2b", 0, 0.5, 0.7513]], "relaxed_in": "r²SCAN", "starting_structure": "a calculated one from the Alexandria database"}, "ground_state": {"method": "r²SCAN", "program": "dft", "energy_above_hull_meV_per_atom": 37, "magnetic_order": "none"}, "notes_on_the_results": {"notes": ["The plasma frequency is 4.40 eV along b, 4.29 along a and 2.53 along c, with a root mean square of 3.84. On their own k-mesh, these sums have 0.25 states per eV and atom at the Fermi level.", "The resistivity times λ is 21.2 × 10⁻¹⁶ Ω m² along b, 22.3 along a and 47.0 along c, with a harmonic mean of 26.5."]}, "run_times": {"this_property": ["r²SCAN single point with band energies, 2 runs (5 atoms, 432 k-points): 21 s (bands at 110 k-points) and 34 s (bands at 258 k-points) on 4 vCPUs (AMD EPYC).", "r²SCAN single point with band energies, 8 runs (5 atoms, 432 k-points): from 10 s (bands at 320 k-points) to 39 s (bands at 2,633 k-points) on 16 vCPUs (AMD EPYC), summing to 2.8 min.", "BoltzTraP2, band interpolation and Boltzmann transport, 4 runs (5 atoms): from 11 s (4 bands, 724 irreducible k-points) to 32 s (4 bands, 1,805 irreducible k-points) on 4 vCPUs (AMD EPYC), summing to 67 s.", "BoltzTraP2, band interpolation and Boltzmann transport (5 atoms, 4 bands, 5,267 irreducible k-points): 1.8 min on 32 vCPUs (AMD EPYC).", "Together these used 1.8 vCPU-hours."]}}